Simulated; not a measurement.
{"formula": "Li2PbTiO4", "space_group": "Pmn2_1", "property": "Bader charges", "method": {"name": "r²SCAN, with Bader's analysis of the density", "program": "our DFT code", "known_error": "In our tests on over 100 crystals, our DFT code's and VASP's mean charges of an element differed by 0.01 e in the median, and by about 0.3 e at most, in perchlorates, where our DFT code's match a calculation with all the electrons."}, "notes": ["A Bader charge is not an oxidation state: in a salt it's usually smaller, and in an alloy it also counts how the atoms share the space.", "Our own script averages the atoms' charges, and gives any maximum of the density on a bond between two like atoms of a non-metal or metalloid to those atoms.", "The values leave out spin–orbit coupling.", "The remaining notes are on the crystal's structure and ground state.", "In a wide-gap oxide of Ti, V, Nb, Ta, Mo or W, the gap in r²SCAN is typically 0 to 15% below the measured edge of absorption, by our tests.", "With spin–orbit coupling a gap in r²SCAN is usually too narrow, so it needn't be nearer the real one than the gap without."], "values": {"mean_charges_e": {"Li": 0.9, "Pb": 1.33, "Ti": 2.2, "O": -1.33}, "mean_basin_volumes_Å3": {"Li": 3.3, "Pb": 23.2, "Ti": 8.3, "O": 16.5}}, "structure": {"cell": {"a": 7.569, "b": 5.123, "c": 5.365}, "sites": [["Li", "4b", 0.2452, 0.1805, 0], ["Pb", "2a", 0, 0.2538, 0.4603], ["Ti", "2a", 0, 0.7112, 0.0085], ["O", "2a", 0, 0.3523, 0.033], ["O", "2a", 0, 0.8089, 0.3369], ["O", "4b", 0.1956, 0.8335, 0.8527]], "relaxed_in": "r²SCAN", "starting_structure": "a calculated one from the Alexandria database"}, "ground_state": {"method": "r²SCAN", "program": "our DFT code", "energy_above_hull_meV_per_atom": 79, "magnetic_order": "none"}, "run_times": {"this_property": ["Our DFT code, r²SCAN single point with Bader charges (16 atoms, 200 k-points): 51 s on 4 vCPUs (Intel Xeon)."]}}